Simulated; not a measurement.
{"formula": "Ti3MnCu2Al3", "space_group": "P-62m", "property": "orbital make-up of the electronic states", "method": {"name": "r²SCAN, with Löwdin's projections of the states", "program": "our DFT code", "known_error": "In our tests on 61 crystals, our DFT code and VASP agreed within 0.05 eV on a centre and 1 point on a share nine times in ten, but another choice of orbitals often changes a share by 10 to 60% of itself, and typically moves a centre by 0.1 eV, or by 0.3 for an early metal's d and 0.7 for a metal's p."}, "notes": ["Our DFT code projects the states on free atoms' orbitals, made orthogonal by Löwdin's method, and our own script averages over energy, so counts and shares are approximate.", "A shell's centre is the mean energy of the middle 80% of its filled states, over all its element's atoms, and its marks are the means around their 10% and 90% points. Its count includes its share of the bonds, so a formally empty shell has one too.", "Energies are from the Fermi level, and states are counted down to −12 eV, or −17 for Ti 3d and Al 3p. A shell may have gaps between its marks, so its centre is a mean and needn't be a level. Weight in a distant band can pull a mark far out, and the centre too.", "Densities of states are of both spins, and are converged to about 5%, except beside narrow peaks and in dips. Those at the Fermi level are averaged over about 0.1 eV, so beside a steep edge they take in its tail.", "The rest of the states lies in shells that aren't named, such as most elements' outer s, or in no orbital, as between the atoms. Most metals' empty p shells aren't projected on, so their neighbours' counts and shares take in part of that weight."], "structure": {"cell": {"a": 7.135, "c": 2.965}, "sites": [["Ti", "3f", 0.2658, 0, 0], ["Mn", "1b", 0, 0, 0.5], ["Cu", "2c", "1/3", "2/3", 0], ["Al", "3g", 0.6142, 0, 0.5]], "relaxed_in": "r²SCAN", "starting_structure": "a calculated one from the Alexandria database"}, "values": {"filled_shells": {"Ti 3d": {"electrons_per_atom": 3.0, "centre_eV": -1.67, "lower_mark_eV": -4.1, "upper_mark_eV": -0.2}, "Mn 3d": {"electrons_per_atom": 6.0, "centre_eV": -1.65, "lower_mark_eV": -2.9, "upper_mark_eV": -0.8}, "Cu 3d": {"electrons_per_atom": 9.7, "centre_eV": -3.45, "lower_mark_eV": -4.2, "upper_mark_eV": -2.4}, "Al 3p": {"electrons_per_atom": 2.6, "centre_eV": -3.02, "lower_mark_eV": -6.3, "upper_mark_eV": -0.5}}, "states_at_the_fermi_level_per_eV_per_atom": 0.64, "mean_states_per_eV_per_atom_in_ranges_from_the_fermi_level": {"−1.5 to 0 eV": 0.81, "−0.3 to 0 eV": 0.81, "0 to 0.3 eV": 0.53, "0 to 1.5 eV": 0.62}, "shares_at_the_fermi_level_percent": {"Ti 3d": 54, "Al 3p": 20, "Cu 3d": 8, "Mn 3d": 7, "the rest": 10}, "states_at_the_fermi_level_per_eV_per_atom_of_its_element": {"Ti 3d": 1.04, "Mn 3d": 0.4, "Cu 3d": 0.24, "Al 3p": 0.39}}, "ground_state": {"method": "r²SCAN", "program": "our DFT code", "energy_above_hull_meV_per_atom": 122, "magnetic_order": "none"}, "notes_on_the_results": {"notes": ["Within 1.5 eV of the Fermi level the density of states, per eV and atom and averaged over about 0.1 eV, is highest (1.62) at −1.00 eV. It stays above half of that from −1.18 to −0.73 eV. Within 1.5 eV of the Fermi level it is lowest (0.28) at +0.50 eV."]}, "run_times": {"this_property": ["Our DFT code, r²SCAN single point with density of states (9 atoms, 432 k-points, 2,662-point k-mesh for the density of states): 14 s on 16 vCPUs (AMD EPYC)."]}}